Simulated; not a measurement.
{"formula": "NiPt3", "space_group": "P6_3/mmc", "property": "magnetic ground state among collinear orders", "method": {"name": "r²SCAN", "program": "dft", "known_error": "On metals of V to Ni other than oxides and halides in our tests, it told rightly whether a magnet has a net moment or is an antiferromagnet in 82 of 96, made strong magnets' net moments 14% too large on average, and gave moments to 13 of 22 that have no magnetic order. Its competing phases and elements may have used any of our builds. Put on one zero, their energies agreed within 0.13 meV per atom in nine of ten, but about one magnetic run in fifty ended in another state."}, "notes": ["The moments are spins alone, and a site's is that within a sphere whose radius is about 0.4 of its atom's shortest bond.", "The values with spin–orbit coupling rest on a further run, with no atom moved and the spins started along c. All the others leave it out.", "Plain r²SCAN's moments in the antiferromagnetic metals that we tested were about right where the measured ones are large, but 1 to 2 μB too high where those are about 2 μB or less. Plain r²SCAN also gives moments, small or large, to many metals that have no magnetic order."], "caution": "Some of these results are doubtful; see the notes after them.", "structure": {"cell": {"a": 5.412, "c": 4.557}, "sites": [["Ni", "2c", "1/3", "2/3", 0.25], ["Pt", "6h", 0.8325, 0.665, 0.25]], "relaxed_in": "r²SCAN", "starting_structure": "a calculated one from the Alexandria database"}, "values": {"magnetic_order": "antiferromagnetic", "kind_of_order_is_decided_in_this_method": true, "net_moment_μB_per_formula_unit": 0.0, "site_moments_μB": {"Ni": [1.15, -1.15], "Pt": [0.04, -0.04]}, "with_spin_orbit": {"sizes_of_spin_moments_μB": {"Ni": 1.08}}, "without_it_on_the_same_k_points": {"sizes_of_spin_moments_μB": {"Ni": 1.14}}, "list_of_orders": [{"order": "parallel spins", "energy_meV_per_magnetic_atom": 0}, {"order": "the ground state's order (spins opposed in 1/3 of the Ni–Ni pairs at 3.86 Å, 2/3 at 5.39 Å and all at 6.63 Å)", "energy_meV_per_magnetic_atom": 4.0}, {"order": "spins opposed in 1/3 of the Ni–Ni pairs at 3.86 Å, 2/3 at 5.39 Å and 2/3 at 6.63 Å", "energy_meV_per_magnetic_atom": 7.4}, {"order": "spins opposed in half of the Ni–Ni pairs at 3.86 Å, 2/3 at 5.39 Å and half at 6.63 Å", "energy_meV_per_magnetic_atom": 27}, {"order": "spins opposed in all of the Ni–Ni pairs at 3.86 Å, none at 5.39 Å and all at 6.63 Å", "energy_meV_per_magnetic_atom": 31}]}, "ground_state": {"method": "r²SCAN", "program": "dft", "energy_above_hull_meV_per_atom": 81}, "notes_on_the_results": {"notes": ["By their coarse meshes of k-points, the list's energies can be several meV off.", "Another structure of this formula, one built by analogy with a form of CoPt₃, in space group R-3m, lies 78 meV per atom below the crystal.", "Spins are opposed in 1/3 of the Ni–Ni pairs at 3.87 Å and in none at 4.56 Å. The spins form (100) layers 1.6 to 3.1 Å apart, two up and two down.", "This is the lowest state found from eight collinear starts. The list's distances and energies, per Ni, are from rougher runs with fewer k-points, on the structure relaxed from parallel spins. With the two compared states relaxed and with the full k-points, this state lies 5.4 meV per Ni below parallel spins. The list leaves out further states, from +28 up.", "In its magnetic order, a distortion strains the crystal by up to 0.2%, which is averaged out in the structure that is given."]}}